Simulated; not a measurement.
{"formula": "MnS2", "space_group": "Pa-3", "property": "relaxed structure and ground state", "method": {"name": "rVV10", "program": "VASP 6.6.1", "in_general": "The crystal is relaxed with density functional theory in VASP, a plane-wave PAW code, using rVV10, a nonlocal van der Waals functional, with spin. DFT starts from a learned potential's guess (PET-MAD or PET-OMat) where that lies near the starting structure, and from the starting structure too where the guess goes far. A few collinear magnetic orders are tried wherever a moment survives, and the relaxation keeps the starting symmetry unless such an order lowers it. All this is at 0 K, for perfectly ordered crystals, without zero-point energy, spin–orbit coupling or a Hubbard U. VASP gives the energies, forces and stresses, and our own optimiser moves the atoms and the cell, with the stress corrected for the finite cutoff.", "caveats": ["This functional's exchange is a GGA's, which makes a magnetic insulator's gap far too narrow, or closes it. In our test rev-vdW-DF2 gave NiCl₂ 1.0 eV, where HSE06 gave 4.2.", "The ground state's runs didn't search the filling of the open d or f shell, so a state of lower energy, perhaps with a gap, may have been missed."]}, "notes": ["This functional's exchange is a GGA's, which makes a magnetic insulator's gap far too narrow, or closes it. In our test rev-vdW-DF2 gave NiCl₂ 1.0 eV, where HSE06 gave 4.2."], "structure": {"cell": {"a": 5.591}, "sites": [["Mn", "4a", 0, 0, 0], ["S", "8c", 0.381, 0.381, 0.381]], "relaxed_in": "rVV10", "starting_structure": "a measured one from the Crystallography Open Database", "before_relaxation": {"space_group": "Pa-3", "cell": {"a": 6.097}, "sites": [["Mn", "4a", 0, 0, 0], ["S", "8c", 0.4012, 0.4012, 0.4012]]}}, "values": {"volume_Å3_per_atom": 14.56, "density_g_per_cm3": 4.52, "formation_energy_eV_per_atom": -0.508, "band_gap_eV": 0.0, "magnetic_order": "ferromagnetic", "net_spin_moment_μB_per_formula_unit": 1.0, "largest_atomic_spin_moment_μB": 1.05}, "measured": ["The calculation began from the structure of COD 9008044 (Zeitschrift fur Kristallographie 89 182 1934)."], "notes_on_the_results": {"notes": ["Relaxed MnS₂: space group Pa-3, 12 atoms in the primitive cell, 14.56 Å³ per atom, 4.52 g/cm³", "Neighbours: Mn has 6 S at 2.33 Å [MnS₆ octahedron, angles 85 to 95°]. S has 1 S at 2.30 Å and 3 Mn at 2.33 Å. The shortest Mn–Mn distance is 3.95 Å.", "Formation energy: −0.508 eV per atom, from antiferromagnetic γ-Mn (space group I4/mmm, not its usual form) and orthorhombic S₈ (space group Fddd).", "Magnetism: ferromagnetic, with a net moment of 1.00 μB per formula unit (μ₀M = 0.267 T). The moments within atomic spheres, whose radii are about 0.4 of each atom's shortest bond and so grow with it, are Mn 1.05, S −0.06 μB.", "This is the lowest state found from 17 collinear starts. On the structure relaxed from parallel spins, rougher runs with fewer k-points give the states these energies in meV per Mn, by the share of Mn–Mn pairs that are opposed: parallel, 0; 1/3 at 3.95 Å and 1/3 at 5.59 Å, +7.6; 2/3 at 3.95 Å and none at 5.59 Å, +9.6; half at 3.95 Å and all at 5.59 Å, +10.5. With each relaxed and with the full k-points, the best other state of short period lies 8.0 meV per Mn higher. An order that turns over less often, as with two layers up and two down, or unevenly, as with one spin in four, lies closer to parallel spins, at +6.8 meV per Mn with the full k-points, but isn't counted as the best other state. The list leaves out further states, from +11.0 up.", "The Mn ions lie on a symmetry axis with their d level partly filled, and no run started from a Jahn–Teller distortion that alternates from ion to ion. So rVV10 could have missed a gap that needs such a distortion, or an order of the orbitals or charges.", "Band gap (rVV10): none, as the valence and conduction bands overlap, by at least 0.08 eV. The density of states at the Fermi level, averaged over about 0.1 eV, is 0.05 per eV per atom. Its spin polarisation is 78%, in favour of the minority spin. It isn't a half-metal: the majority spin has a gap of 0.55 eV, but the Fermi level lies 0.12 eV above it."]}, "run_times": {"this_calculation": ["The learned potential PET-OMat, first guess at the structure, which DFT may not use (12 atoms): 10 s on 4 vCPUs (Intel Xeon).", "VASP, rVV10 single point, 12 runs (12 atoms): from 31 s (128 k-points, light settings) to 3.6 min (128 k-points, spin-polarised, light settings) on 16 vCPUs, summing to 22 min.", "VASP, rVV10 single point, 12 runs (24 atoms, spin-polarised): from 2.6 min to 20 min (both of those: 64 k-points, light settings) on 32 vCPUs, summing to 77 min.", "The learned potential PET-OMat, finite-difference Hessian to precondition DFT's relaxation, 5 runs: from 9 s (12 atoms) to 11 s (24 atoms) on 4 vCPUs (Intel Xeon), summing to 51 s.", "VASP, rVV10 relaxation, 3 runs (12 atoms, spin-polarised): from 3.5 min (108 k-points, 3 steps) to 14 min (5×5×5 k-mesh, 12 steps) on 16 vCPUs (Intel Xeon), summing to 23 min.", "VASP, rVV10 relaxation, 2 runs (24 atoms, spin-polarised): 14 min (64 k-points, 4 steps) and 17 min (24 k-points, 5 steps) on 32 vCPUs (Intel Xeon).", "VASP, rVV10 single point with band energies (12 atoms, 256 k-points, bands at 266 k-points, spin-polarised): 13 min on 16 vCPUs (AMD EPYC).", "Together these used 74 vCPU-hours."]}}